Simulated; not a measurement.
{"formula": "ZrNbCr", "space_group": "Imma", "property": "magnetocrystalline anisotropy and orbital moments", "method": {"name": "r²SCAN with spin–orbit coupling, in the projected form, by second variation, summed by tetrahedra, without the spins' canting", "program": "dft", "known_error": "On 20 ferromagnetic metals in our tests, given their measured structures and orders, it had the measured easy direction for 16 and the anisotropy constant within a factor of two for 10, but another order can reverse its sign. r²SCAN has no unique form for spins that can tilt. On 60 random magnets with small cells, in the DFT code but with smearing, older PAW data and coarser k-meshes, the spin–orbit part in its multicollinear form, which we trust less, differed from the projected form's by a median of 21%, and had the other sign for 6."}, "notes": ["The anisotropy is for 0 K, and includes the dipolar energy. We haven't tested the orbital moments against measurements.", "The remaining notes are on the crystal's structure and ground state.", "r²SCAN puts the magnetic metals Cr, Fe and Co too low in energy beside many of their compounds, so one that has been made can seem unstable, most of all where that element is among its competing phases.", "r²SCAN can give a metal moments that are too large, or that the real one lacks, and can choose the wrong order.", "r²SCAN's large moments on Cr made several metals' volumes over 5% too large in our tests."], "values": {"anisotropy_constant_MJ_per_m3": 0.036, "anisotropy_energy_meV_per_magnetic_atom": 0.012, "easy_axis": "b", "hard_axis": "a", "direction_is_clear_of_the_k_point_error": true, "orbital_moments_μB": {"spins along b": {"Cr": -0.032}, "spins along c": {"Cr": -0.029}}}, "structure": {"cell": {"a": 5.35, "b": 5.454, "c": 7.579}, "sites": [["Zr", "4e", 0, 0.25, 0.6223], ["Nb", "4a", 0, 0, 0], ["Cr", "4c", 0.25, 0.25, 0.25]], "relaxed_in": "r²SCAN", "starting_structure": "a calculated one from the Alexandria database"}, "ground_state": {"method": "r²SCAN", "program": "dft", "energy_above_hull_meV_per_atom": 92, "magnetic_order": "antiferromagnetic"}, "notes_on_the_results": {"notes": ["In the calculated order, spins are opposed in all of the Cr–Cr pairs at 2.68 Å. The real crystal's pattern can be another.", "Spin–orbit coupling is added to the collinear state by second variation. In r²SCAN the spin moments within atomic spheres are Cr ±2.58 μB.", "The easiest direction is b. Spins along c cost 0.0124 meV per magnetic atom more, and along a, the hardest, 0.0166. The barrier between the first two is K = 0.0358 MJ/m³, to within about 0.0107 from the k-points and how they are summed.", "In meV per magnetic atom, the energy along c less that along b is made of +0.0196 from spin–orbit coupling in second variation with smearing, −0.0074 from removing the smearing and +0.0001 from the dipolar fields between the atoms (without a sample's shape). Half the change in each element's spin–orbit energy is Zr −0.0019, Nb +0.0068, Cr +0.0141. That splits what two elements cause together equally between them, and would add up to the first part if second order were exact.", "Orbital moments are means over a site's atoms, projected on orthogonalised (Löwdin) atomic orbitals, in second variation, and positive where parallel to the atom's spin.", "The dipolar part is summed over the spin density of the run without spin–orbit coupling. It leaves out each atom's field on itself, taking an atom to be all the points that lie nearest to it. With touching spheres as the atoms, it would be +0.0018 meV per magnetic atom, in place of +0.0001.", "In its projected form, r²SCAN sees the spin density only along the direction that is being tested, so a tilt of the spins away from that direction has no exchange field. Symmetry lets the spins cant when they lie along some of these directions. The projected form leaves out the energy of that canting, which can exceed the whole anisotropy, and reverse its sign.", "The finest k-mesh has 1,960 points. The directions' energies are summed on it by tetrahedra, which have no smearing but converge more slowly with the k-mesh. The density, the spin and orbital moments and the elements' shares have a Gaussian smearing of 0.1 eV. The PAW data and the cutoff, of 528 eV, are the defaults of the DFT code."]}, "run_times": {"this_property": ["r²SCAN single point (12 atoms, 245 k-points, spin-polarised): 71 s on 8 vCPUs (Intel Xeon).", "NumPy and SciPy, dipolar sum over the spin density: 11 s on 8 vCPUs (Intel Xeon).", "r²SCAN single point with force-theorem magnetic anisotropy, continued from the converged state (12 atoms, 245 k-points, 1,960-point k-mesh for the non-self-consistent bands, spin-polarised): 12 min on 8 vCPUs (Intel Xeon).", "Together these used 1.8 vCPU-hours."]}}